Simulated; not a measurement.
{"formula": "MgO", "space_group": "Ibam", "property": "lattice thermal conductivity", "of": {"temperature_K": 300}, "method": {"name": "the phonons' Boltzmann equation with three-phonon, four-phonon and isotope scattering, and wave-like tunnelling between branches, on forces from r²SCAN", "program": "The DFT code, phono3py 4.13 and FourPhonon 1.3, with our own scripts for the force constants", "known_error": "In our test of r²SCAN near 300 K on 44 crystals that are bonded in three dimensions, it lay typically 13% above single crystals' measured values and 50% above polycrystals', and one in ten was off by a factor of 2."}, "notes": ["The conductivity is a mean over directions, for the perfect lattice as it is at 0 K, whether or not that survives to this temperature.", "The force constants were fitted to the forces in 58 randomly displaced supercells, with Born charges found by perturbation theory with r²SCAN.", "The strongest bonds set the cubic forces' share, which says little of a loosely held atom.", "The carriers' medians are weighted by the heat that each mode carries, and that of the free path needn't be the product of the other two. These medians follow whichever modes still carry the heat, so more scattering can raise them.", "The carriers' speed along a direction is only its part that way, and the figures that name no direction are of the mean.", "Branches are counted from the lowest at each wavevector.", "The phonons' mesh has 270 wavevectors, and a listed mode's share of the heat is that of all its equivalent wavevectors together. The modes nearest Γ also stand for the longer waves that the mesh misses, so their shares, and those of the lowest frequencies, depend on the mesh.", "Tunnelling between branches is in the conductivity, and is left out of the shares of the heat and of the medians.", "An element's sites are numbered in the order in which the structure lists them.", "Wavevectors q are in the reciprocal axes of the conventional cell. After ≡ comes the shortest equivalent one.", "The remaining notes are on the crystal's structure and ground state.", "The gap in r²SCAN is typically 20 to 30% too narrow, by our tests."], "values": {"conductivity_W_per_m_K": 40, "conductivity_by_axis_W_per_m_K": {"a": 24, "b": 25, "c": 70}, "isotopically_pure_conductivity_W_per_m_K": 41, "conductivity_in_100_nm_grains_W_per_m_K": 20, "conductivity_by_axis_within_one_100_nm_grain_W_per_m_K": {"a": 10, "b": 10, "c": 40}, "frequency_below_which_heat_is_carried_in_100_nm_grains_cm-1": {"50%": 175, "90%": 344}, "percent_of_heat_by_the_lowest_three_branches_in_100_nm_grains": 36, "lattice_thermal_diffusivity_mm2_per_s": 15, "isochoric_heat_capacity_MJ_per_m3_K": 2.67, "heat_carriers": {"median_free_path_nm": 91, "median_speed_km_per_s": 5.1, "median_lifetime_ps": 16, "percent_of_heat_capacity_that_carries_half_the_heat": 1.3}, "heat_carriers_along_the_best_direction": {"median_speed_km_per_s": 4.8, "median_lifetime_ps": 12, "percent_of_heat_capacity_that_carries_half_the_heat": 1.5}, "heat_carriers_along_the_worst_direction": {"median_speed_km_per_s": 3.7, "median_lifetime_ps": 27, "percent_of_heat_capacity_that_carries_half_the_heat": 0.19}, "frequency_below_which_heat_is_carried_cm-1": {"50%": 119, "90%": 280}, "percent_of_heat_by_frequency_cm-1": {"0 to 50": 9, "50 to 100": 34, "100 to 150": 20, "150 to 200": 14, "200 to 250": 9, "250 to 300": 6, "300 to 350": 3, "over 350": 5}, "percent_of_heat_by_branch": {"1": 19, "2": 29, "3": 10, "4": 5, "5": 7, "6": 5, "7 to 72": 24}, "modes_that_carry_the_most_heat": [{"branch": 2, "at": "q = (0, 1/3, 0)", "equivalent_wavevectors": 2, "frequency_cm-1": 34, "speed_km_per_s": 6.5, "lifetime_ps": 430, "percent_of_heat": 4.9}, {"branch": 2, "at": "q = (1/5, 1/3, 0)", "equivalent_wavevectors": 4, "frequency_cm-1": 74, "speed_km_per_s": 5.9, "lifetime_ps": 100, "percent_of_heat": 4.2}, {"branch": 1, "at": "q = (0, 1/3, 1/9)", "equivalent_wavevectors": 4, "frequency_cm-1": 57, "speed_km_per_s": 5.7, "lifetime_ps": 110, "percent_of_heat": 3.4}, {"branch": 2, "at": "q = (0, 0, 1/9)", "equivalent_wavevectors": 2, "frequency_cm-1": 58, "speed_km_per_s": 6.4, "lifetime_ps": 130, "percent_of_heat": 3.2}, {"branch": 2, "at": "q = (1/5, 0, 0)", "equivalent_wavevectors": 2, "frequency_cm-1": 66, "speed_km_per_s": 5.9, "lifetime_ps": 120, "percent_of_heat": 3.2}, {"branch": 1, "at": "q = (0, 0, 1/9)", "equivalent_wavevectors": 2, "frequency_cm-1": 53, "speed_km_per_s": 5.9, "lifetime_ps": 140, "percent_of_heat": 3.0}, {"branch": 2, "at": "q = (1/5, 0, 1/9)", "equivalent_wavevectors": 4, "frequency_cm-1": 70, "speed_km_per_s": 5.8, "lifetime_ps": 66, "percent_of_heat": 2.3}, {"branch": 2, "at": "q = (0, 2/3, 0)", "equivalent_wavevectors": 2, "frequency_cm-1": 67, "speed_km_per_s": 6.4, "lifetime_ps": 140, "percent_of_heat": 1.6}], "heat_capacity_weighted_anharmonic_linewidth_percent_of_frequency": 0.77, "cubic_forces_at_classical_thermal_displacements_percent_of_harmonic": 15, "four_phonon_percent_of_heat_carrying_phonons_scattering": 4, "tunnelling_percent_of_conductivity": 3}, "measured": ["Measured on MgO (cubic, Fm-3m): thermal conductivity 37.7 W/(m K) (311 K).", "Measured on MgO (Fm-3m): thermal conductivity 34.3 W/(m K) (ceramic, 293 K, 3-7% porosity).", "Measured on MgO (Fm-3m): thermal conductivity 53 W/(m K) (300 K, time-domain thermoreflectance).", "Measured on MgO (cubic, Fm-3m): thermal conductivity 36 W/(m K).", "Measured on MgO (Fm-3m): thermal conductivity 52 W/(m K) (300 K, handbook value)."], "structure": {"cell": {"a": 6.083, "b": 21.391, "c": 4.168}, "sites": [["Mg", "8j", 0.165, 0.1282, 0], ["Mg", "8j", 0.1657, 0.2906, 0], ["Mg", "8j", 0.1671, 0.4524, 0], ["O", "8j", 0.1656, 0.8717, 0], ["O", "8j", 0.1658, 0.7094, 0], ["O", "8j", 0.1713, 0.5475, 0]], "relaxed_in": "r²SCAN", "starting_structure": "a calculated one from the Alexandria database"}, "ground_state": {"method": "r²SCAN", "program": "dft", "energy_above_hull_meV_per_atom": 91, "magnetic_order": "none"}, "notes_on_the_results": {"notes": ["The conductivity would be 5% higher without four-phonon scattering, and 2% lower in the relaxation-time approximation.", "Our own correction for the longest sound waves, which phono3py's mesh samples poorly, gives 10% of the conductivity.", "The grains' walls are taken to scatter every phonon. The conductivity in grains includes 1.3 W/(m K) of tunnelling, which was calculated again with the walls' scattering added to the modes' widths. The values by axis within one grain include tunnelling.", "Tunnelling isn't calculated again for the mean values without four-phonon scattering and with one isotope of each element, but is held at 1.3 W/(m K).", "By the fitted force constants, the lowest optical mode at Γ is 106 cm⁻¹, with 60% of its kinetic energy on Mg (33% on Mg3 and 18% on Mg1) and 40% on O (24% on O3 and 11% on O1); and the lowest mode of the waves that double the cell, at the zone-boundary point q = (0, 0, 1) ≡ (0, 1, 0), is 53 cm⁻¹, moving the atoms mostly along a, with 60% of its kinetic energy on Mg (36% on Mg3 and 21% on Mg1) and 40% on O (24% on O3 and 14% on O1). A mode can be low because its atoms are heavy, so these shares needn't show which atom is held most loosely.", "A separate calculation of its harmonic spectrum, by frozen waves, found no imaginary mode at its own wavevectors.", "The remaining notes are on the crystal's structure and ground state.", "The crystal lies 91 meV per atom above another structure of this formula, a measured one (COD 9006768) in space group Fm-3m."]}, "run_times": {"this_property": ["Drawing of randomly displaced supercells: 3 s on 4 vCPUs (AMD EPYC).", "r²SCAN single point, 62 runs: from 5 s (120 atoms, 2 k-points) to 36 s (120 atoms, 6 k-points) on 16 vCPUs, summing to 16 min.", "r²SCAN DFPT permittivity and Born charges with their ground state (24 atoms, 36 k-points, further k-points of its own for the field's response): 39 s on 16 vCPUs (Intel Xeon).", "phono3py and FourPhonon, phonon Boltzmann transport with three-phonon scattering and randomly sampled four-phonon processes, after a fit of force constants to given forces (24 atoms, 270 three-phonon q-points): 5.3 min on 16 vCPUs (Intel Xeon).", "Together these used 5.8 vCPU-hours."]}}